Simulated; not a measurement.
{"material": "amorphous Si₀.₆La₀.₄O₁.₃₁N₀.₃₃ on Si", "family": "amorphous insulators on silicon, germanium and other cubic channels", "design": {"channel": "Si", "host": "Si", "guest": "La", "share": 0.4, "nitrogen": 0.2}, "what": "one periodic stack of amorphous Si₀.₆La₀.₄O₁.₃₁N₀.₃₃ and Si(001), with two interfaces", "formula": "La18N18O70Si115", "method": "A stack is periodic, with two abrupt interfaces on Si(001), and has no native oxide, interlayer, hydrogen or fixed charge. The insulator has just enough extra anions to take the electrons of the faces' cut bonds. The insulator was melted and quenched between the faces by the learned potential PET-MAD, with every mass set to 25 u, under restraints that keep the channel whole, its back bonds free of anions, the anions apart and the film unpolarised. Then r²SCAN relaxed it for up to about eight steps at one k-point, with the channel's inner planes held, and lined up the two sides by the potentials at their atoms. The insulator's edges are medians over 6 cells of the glass alone, which PET-MAD quenched and r²SCAN relaxed. They are from PBE0 with 1/ε∞ of exact exchange, in one snapshot of PET-MAD's zero-point and 300 K vibrations. The channel's edges are HSE06's at r²SCAN's lattice, with the valence edge raised as spin–orbit coupling raises r²SCAN's. The code is our DFT code, but for the channel's lattice and spin–orbit shift and the glass's ε∞, which are VASP's.", "check_against_measurements": {"summary": "This method failed its check, against internal photoemission from one group on 12 channels and photoemission from seven groups on silicon. Between channels, a change in the insulator's conduction edge over the channel's valence edge was 0.68 eV off (root mean square), where 0.5 was allowed and predicting no change gives 0.70. A change of insulator was 0.69 eV off for electrons, against 0.64, and 0.87 for holes, against 0.92. Without silica, both were about twice as far off as predicting no change. Against internal photoemission, the conduction edges of insulators other than silica lay 0.5 eV too low on silicon, on average, and 0.5 eV too high on germanium. Barriers for holes were 0.7 eV too high on average, and Al₂O₃'s and HfO₂'s on silicon 0.9 to 2.3 eV too high. Nine of the alloy channels weren't compared, SiGe among them. The channel's gap, which the barrier for electrons subtracts, is unchecked, as are the density, the permittivity and the bonds.", "properties": {}}, "caveats": ["The potential feels no long-range field, and it sets where the ions near the interface end up, and so the interface's dipole. Melting eight pairs again in r²SCAN moved their mean barriers by up to 0.7 eV, and the standard errors leave that out.", "A stack has a gap if r²SCAN gives it over 0.3 eV at its one k-point. The others are averaged in, and the mean is unsound if they are the majority.", "By our own rule, a cell is partly crystallised if its cations' strongest Bragg peak is over half a perfect crystal's. Glassy ones have 0.15 to 0.4 of it, and some lie between.", "The hybrid's gaps of these glasses can miss those of real films by about 2 eV either way. Silica's is 9.9 eV against a measured 8.9 (Afanas'ev and Stesmans, 2000)."], "against_photoemission": "This very pair wasn't compared. In the check's Si₀.₅₇Hf₀.₄₃O₁.₂₆N₀.₄₉ on Si, the insulator's conduction edge over the channel's valence edge is 0.38 eV above one group's measured value, and the barrier for holes is 0.60 eV above one group's measured value. Nitrogen moves the valence edge, and this design may miss by another amount.", "this_stack": {"electron_barrier_ev": 1.81, "hole_barrier_ev": 2.989, "r2scan_gap_at_one_k_point_ev": 1.213}, "mean_of_all_stacks": {"electron_barrier_ev": 2.025, "hole_barrier_ev": 2.772, "percent_with_a_gap": 70.0}, "partly_crystallised": false, "strongest_bragg_peak_of_the_cations": 0.15, "mean_atom_of_the_channel_faces": {"bonds_to_insulator_anions": 2.0, "bonds_to_insulator_cations": 0.062, "bonds_along_the_face": 0.0, "share_with_under_four_bonds": 0.0}, "largest_force_left_ev_angstrom": 0.157, "quench_ps": 13.8, "structure_from_learned_potential": {"lattice_angstrom": [[10.88, 0.0, 0.0], [0.0, 10.88, 0.0], [0.0, 0.0, 32.431]], "sites_fractional": [["Si", 0.0346, 0.0146, 0.427], ["Si", 0.2333, 0.2346, 0.4186], ["Si", 0.9768, 0.4757, 0.4191], ["Si", 0.2648, 0.7674, 0.415], ["Si", 0.474, 0.9817, 0.4203], ["Si", 0.7572, 0.2673, 0.4197], ["Si", 0.5163, 0.5275, 0.4155], ["Si", 0.7274, 0.726, 0.4226], ["Si", 0.1206, 0.372, 0.3777], ["Si", 0.3765, 0.1277, 0.3773], ["Si", 0.1226, 0.8801, 0.3762], ["Si", 0.3756, 0.6295, 0.374], ["Si", 0.6251, 0.3795, 0.3766], ["Si", 0.8784, 0.1196, 0.3839], ["Si", 0.625, 0.8746, 0.3809], ["Si", 0.8689, 0.6216, 0.3789], ["Si", 0.9956, 0.2446, 0.3368], ["Si", 0.2505, 0.0024, 0.3348], ["Si", 0.9975, 0.7486, 0.3368], ["Si", 0.2477, 0.4986, 0.3358], ["Si", 0.5014, 0.2511, 0.3357], ["Si", 0.7515, 0.0003, 0.3388], ["Si", 0.5038, 0.7549, 0.3348], ["Si", 0.7504, 0.5008, 0.3344], ["Si", 0.125, 0.125, 0.2935], ["Si", 0.375, 0.375, 0.2935], ["Si", 0.125, 0.625, 0.2935], ["Si", 0.375, 0.875, 0.2935], ["Si", 0.625, 0.125, 0.2935], ["Si", 0.875, 0.375, 0.2935], ["Si", 0.625, 0.625, 0.2935], ["Si", 0.875, 0.875, 0.2935], ["Si", 0.0, 0.0, 0.2516], ["Si", 0.25, 0.25, 0.2516], ["Si", 0.0, 0.5, 0.2516], ["Si", 0.25, 0.75, 0.2516], ["Si", 0.5, 0.0, 0.2516], ["Si", 0.75, 0.25, 0.2516], ["Si", 0.5, 0.5, 0.2516], ["Si", 0.75, 0.75, 0.2516], ["Si", 0.125, 0.375, 0.2097], ["Si", 0.375, 0.125, 0.2097], ["Si", 0.125, 0.875, 0.2097], ["Si", 0.375, 0.625, 0.2097], ["Si", 0.625, 0.375, 0.2097], ["Si", 0.875, 0.125, 0.2097], ["Si", 0.625, 0.875, 0.2097], ["Si", 0.875, 0.625, 0.2097], ["Si", 0.0, 0.25, 0.1677], ["Si", 0.25, 0.0, 0.1677], ["Si", 0.0, 0.75, 0.1677], ["Si", 0.25, 0.5, 0.1677], ["Si", 0.5, 0.25, 0.1677], ["Si", 0.75, 0.0, 0.1677], ["Si", 0.5, 0.75, 0.1677], ["Si", 0.75, 0.5, 0.1677], ["Si", 0.125, 0.125, 0.1258], ["Si", 0.375, 0.375, 0.1258], ["Si", 0.125, 0.625, 0.1258], ["Si", 0.375, 0.875, 0.1258], ["Si", 0.625, 0.125, 0.1258], ["Si", 0.875, 0.375, 0.1258], ["Si", 0.625, 0.625, 0.1258], ["Si", 0.875, 0.875, 0.1258], ["Si", 0.0069, 0.9959, 0.0831], ["Si", 0.2496, 0.2481, 0.0833], ["Si", 0.9962, 0.507, 0.0834], ["Si", 0.2522, 0.7461, 0.0849], ["Si", 0.4994, 0.0052, 0.0853], ["Si", 0.7541, 0.2446, 0.0838], ["Si", 0.5078, 0.497, 0.0841], ["Si", 0.7532, 0.7452, 0.0824], ["Si", 0.1272, 0.3847, 0.0445], ["Si", 0.3758, 0.1207, 0.0406], ["Si", 0.1297, 0.8628, 0.0409], ["Si", 0.3845, 0.6278, 0.0442], ["Si", 0.6357, 0.3724, 0.0416], ["Si", 0.8841, 0.1242, 0.0416], ["Si", 0.6324, 0.8876, 0.046], ["Si", 0.8743, 0.6205, 0.0356], ["Si", 0.9953, 0.2715, 0.0034], ["Si", 0.2793, 0.965, 0.0009], ["Si", 0.9899, 0.7618, 0.9935], ["Si", 0.2732, 0.4889, 0.0037], ["Si", 0.4843, 0.271, 0.0036], ["Si", 0.7761, 0.9806, 0.001], ["Si", 0.5011, 0.772, 0.007], ["Si", 0.7778, 0.4622, 0.9935], ["N", 0.3669, 0.6135, 0.774], ["O", 0.0417, 0.0939, 0.903], ["La", 0.2544, 0.7385, 0.9271], ["O", 0.8096, 0.4679, 0.7225], ["La", 0.6308, 0.2956, 0.7337], ["La", 0.3999, 0.4058, 0.9181], ["O", 0.7671, 0.8239, 0.7315], ["O", 0.7294, 0.0224, 0.9564], ["N", 0.9947, 0.2783, 0.656], ["O", 0.2363, 0.5122, 0.5015], ["Si", 0.8508, 0.1242, 0.55], ["Si", 0.2835, 0.9258, 0.8522], ["N", 0.1091, 0.038, 0.6463], ["Si", 0.26, 0.2147, 0.8601], ["Si", 0.516, 0.5517, 0.7702], ["O", 0.0519, 0.4616, 0.7185], ["Si", 0.2819, 0.6804, 0.8132], ["Si", 0.156, 0.1324, 0.9338], ["O", 0.3792, 0.3081, 0.8457], ["La", 0.1936, 0.395, 0.7865], ["N", 0.5899, 0.3873, 0.8775], ["Si", 0.0764, 0.8793, 0.6486], ["Si", 0.3401, 0.4193, 0.4848], ["N", 0.6468, 0.8962, 0.8045], ["Si", 0.433, 0.4062, 0.5739], ["Si", 0.7787, 0.9368, 0.8283], ["O", 0.5267, 0.5331, 0.7181], ["N", 0.7044, 0.25, 0.4686], ["O", 0.586, 0.1095, 0.7372], ["La", 0.1916, 0.6893, 0.5826], ["La", 0.5538, 0.1671, 0.5165], ["O", 0.3369, 0.6515, 0.8594], ["O", 0.3373, 0.1044, 0.5425], ["O", 0.9441, 0.673, 0.7376], ["O", 0.2781, 0.0732, 0.8373], ["O", 0.8825, 0.364, 0.4408], ["O", 0.5451, 0.6709, 0.641], ["Si", 0.4789, 0.1883, 0.6427], ["La", 0.9416, 0.2339, 0.8513], ["O", 0.2484, 0.5365, 0.957], ["O", 0.2875, 0.2982, 0.4614], ["O", 0.2958, 0.8375, 0.8091], ["La", 0.8148, 0.0835, 0.6591], ["N", 0.4468, 0.2656, 0.5967], ["Si", 0.6426, 0.8005, 0.7639], ["O", 0.1929, 0.2817, 0.7111], ["O", 0.7243, 0.2054, 0.5589], ["O", 0.1435, 0.6243, 0.8126], ["O", 0.0877, 0.2154, 0.969], ["O", 0.3569, 0.229, 0.7633], ["N", 0.5437, 0.4112, 0.7902], ["O", 0.6236, 0.1684, 0.6502], ["O", 0.8904, 0.3641, 0.9841], ["O", 0.3628, 0.8804, 0.4293], ["O", 0.3013, 0.4673, 0.5866], ["Si", 0.829, 0.3175, 0.4915], ["Si", 0.6353, 0.6295, 0.9368], ["La", 0.8567, 0.3867, 0.5885], ["O", 0.814, 0.9865, 0.5382], ["Si", 0.5314, 0.3265, 0.8333], ["O", 0.9537, 0.4787, 0.7904], ["Si", 0.9335, 0.5183, 0.7435], ["O", 0.9551, 0.8554, 0.681], ["La", 0.4698, 0.0377, 0.7843], ["N", 0.0413, 0.741, 0.945], ["O", 0.3772, 0.3786, 0.9947], ["O", 0.8452, 0.0547, 0.805], ["O", 0.4974, 0.0339, 0.4663], ["O", 0.0591, 0.4618, 0.5838], ["O", 0.8554, 0.1149, 0.7241], ["La", 0.9435, 0.6203, 0.8445], ["O", 0.9177, 0.2124, 0.5135], ["O", 0.7007, 0.6959, 0.5723], ["Si", 0.1349, 0.6193, 0.4853], ["O", 0.0284, 0.9501, 0.4713], ["O", 0.1681, 0.8742, 0.8778], ["N", 0.9294, 0.1403, 0.5948], ["O", 0.9819, 0.9271, 0.7563], ["O", 0.444, 0.4785, 0.4562], ["La", 0.3856, 0.7065, 0.7004], ["O", 0.7094, 0.7068, 0.9018], ["Si", 0.1759, 0.3973, 0.604], ["N", 0.6318, 0.6552, 0.7818], ["Si", 0.3201, 0.2059, 0.7168], ["O", 0.611, 0.708, 0.9792], ["N", 0.3681, 0.074, 0.6304], ["O", 0.777, 0.2553, 0.9064], ["Si", 0.2602, 0.0017, 0.6618], ["N", 0.21, 0.7273, 0.4604], ["O", 0.2989, 0.0587, 0.7077], ["La", 0.8564, 0.7838, 0.5291], ["O", 0.2065, 0.0055, 0.9584], ["O", 0.728, 0.5225, 0.6283], ["O", 0.822, 0.4344, 0.5208], ["O", 0.5766, 0.1835, 0.8276], ["O", 0.8457, 0.4526, 0.8717], ["O", 0.4201, 0.367, 0.5247], ["Si", 0.0577, 0.1713, 0.622], ["N", 0.2767, 0.2011, 0.9114], ["La", 0.5466, 0.7299, 0.8552], ["Si", 0.0947, 0.3611, 0.6836], ["O", 0.5382, 0.5072, 0.5786], ["O", 0.032, 0.8121, 0.6073], ["O", 0.62, 0.623, 0.4325], ["O", 0.0622, 0.6768, 0.5247], ["Si", 0.9193, 0.8204, 0.7291], ["O", 0.2808, 0.8289, 0.5502], ["O", 0.7564, 0.9924, 0.8738], ["O", 0.4948, 0.6142, 0.9197], ["O", 0.1834, 0.4425, 0.6527], ["Si", 0.3218, 0.1616, 0.5874], ["N", 0.227, 0.8444, 0.6647], ["O", 0.5287, 0.8251, 0.7309], ["O", 0.1435, 0.123, 0.4347], ["O", 0.0265, 0.1772, 0.7801], ["N", 0.1396, 0.3007, 0.8447], ["O", 0.5249, 0.2434, 0.9568], ["Si", 0.732, 0.3976, 0.9], ["O", 0.876, 0.8235, 0.8371], ["O", 0.7866, 0.7716, 0.4647], ["N", 0.7116, 0.4913, 0.9456], ["O", 0.4165, 0.9064, 0.8749], ["O", 0.4261, 0.2588, 0.6846], ["O", 0.0353, 0.5384, 0.4593], ["La", 0.2427, 0.9384, 0.4972], ["Si", 0.9351, 0.074, 0.7642], ["La", 0.7025, 0.6257, 0.6915], ["O", 0.387, 0.8589, 0.9836], ["La", 0.6093, 0.118, 0.9058], ["O", 0.8837, 0.8765, 0.9882], ["Si", 0.6258, 0.6088, 0.6028], ["La", 0.9311, 0.909, 0.9121], ["N", 0.1862, 0.2394, 0.5984]]}, "structure_after_r2scan": {"lattice_angstrom": [[10.88, 0.0, 0.0], [0.0, 10.88, 0.0], [0.0, 0.0, 32.431]], "sites_fractional": [["Si", 0.0286, 0.0136, 0.4272], ["Si", 0.2285, 0.2314, 0.4189], ["Si", 0.9786, 0.4758, 0.4167], ["Si", 0.2657, 0.767, 0.4136], ["Si", 0.4747, 0.9792, 0.4178], ["Si", 0.7537, 0.266, 0.4181], ["Si", 0.5165, 0.5286, 0.4146], ["Si", 0.7265, 0.7254, 0.421], ["Si", 0.1207, 0.369, 0.3766], ["Si", 0.3738, 0.1274, 0.3775], ["Si", 0.1211, 0.8802, 0.3768], ["Si", 0.3756, 0.6288, 0.3733], ["Si", 0.6228, 0.3793, 0.376], ["Si", 0.8759, 0.1179, 0.3837], ["Si", 0.6249, 0.8726, 0.3795], ["Si", 0.8693, 0.6225, 0.3783], ["Si", 0.9942, 0.2429, 0.3362], ["Si", 0.2486, 0.0017, 0.3348], ["Si", 0.9981, 0.7491, 0.3364], ["Si", 0.2478, 0.4975, 0.3353], ["Si", 0.4993, 0.25, 0.3354], ["Si", 0.7509, 0.999, 0.3378], ["Si", 0.5031, 0.7538, 0.334], ["Si", 0.7501, 0.5004, 0.3342], ["Si", 0.125, 0.125, 0.2935], ["Si", 0.375, 0.375, 0.2935], ["Si", 0.125, 0.625, 0.2935], ["Si", 0.375, 0.875, 0.2935], ["Si", 0.625, 0.125, 0.2935], ["Si", 0.875, 0.375, 0.2935], ["Si", 0.625, 0.625, 0.2935], ["Si", 0.875, 0.875, 0.2935], ["Si", 0.0, 0.0, 0.2516], ["Si", 0.25, 0.25, 0.2516], ["Si", 0.0, 0.5, 0.2516], ["Si", 0.25, 0.75, 0.2516], ["Si", 0.5, 0.0, 0.2516], ["Si", 0.75, 0.25, 0.2516], ["Si", 0.5, 0.5, 0.2516], ["Si", 0.75, 0.75, 0.2516], ["Si", 0.125, 0.375, 0.2097], ["Si", 0.375, 0.125, 0.2097], ["Si", 0.125, 0.875, 0.2097], ["Si", 0.375, 0.625, 0.2097], ["Si", 0.625, 0.375, 0.2097], ["Si", 0.875, 0.125, 0.2097], ["Si", 0.625, 0.875, 0.2097], ["Si", 0.875, 0.625, 0.2097], ["Si", 0.0, 0.25, 0.1677], ["Si", 0.25, 0.0, 0.1677], ["Si", 0.0, 0.75, 0.1677], ["Si", 0.25, 0.5, 0.1677], ["Si", 0.5, 0.25, 0.1677], ["Si", 0.75, 0.0, 0.1677], ["Si", 0.5, 0.75, 0.1677], ["Si", 0.75, 0.5, 0.1677], ["Si", 0.125, 0.125, 0.1258], ["Si", 0.375, 0.375, 0.1258], ["Si", 0.125, 0.625, 0.1258], ["Si", 0.375, 0.875, 0.1258], ["Si", 0.625, 0.125, 0.1258], ["Si", 0.875, 0.375, 0.1258], ["Si", 0.625, 0.625, 0.1258], ["Si", 0.875, 0.875, 0.1258], ["Si", 0.0035, 0.9993, 0.0832], ["Si", 0.248, 0.2489, 0.0835], ["Si", 0.9936, 0.5081, 0.0833], ["Si", 0.2504, 0.7475, 0.0851], ["Si", 0.4986, 0.0055, 0.0854], ["Si", 0.7519, 0.2465, 0.0834], ["Si", 0.5061, 0.4977, 0.0835], ["Si", 0.752, 0.7448, 0.0826], ["Si", 0.1226, 0.3838, 0.0449], ["Si", 0.3739, 0.1213, 0.0407], ["Si", 0.1261, 0.8658, 0.0422], ["Si", 0.3796, 0.6275, 0.044], ["Si", 0.6319, 0.3722, 0.0403], ["Si", 0.879, 0.1248, 0.0406], ["Si", 0.6302, 0.8861, 0.0465], ["Si", 0.8697, 0.6209, 0.0349], ["Si", 0.9893, 0.274, 0.003], ["Si", 0.2744, 0.9664, 0.0018], ["Si", 0.9869, 0.7655, 0.9957], ["Si", 0.2683, 0.4865, 0.004], ["Si", 0.4802, 0.2702, 0.0023], ["Si", 0.7709, 0.9785, 0.0005], ["Si", 0.4957, 0.773, 0.0077], ["Si", 0.7708, 0.4627, 0.9916], ["N", 0.3636, 0.6174, 0.7755], ["O", 0.0294, 0.0888, 0.9058], ["La", 0.2504, 0.734, 0.9281], ["O", 0.7895, 0.4625, 0.7127], ["La", 0.6099, 0.3022, 0.7258], ["La", 0.3828, 0.4017, 0.9163], ["O", 0.7654, 0.8139, 0.7307], ["O", 0.7126, 0.0161, 0.9569], ["N", 0.9869, 0.2589, 0.6412], ["O", 0.2388, 0.5144, 0.5015], ["Si", 0.8533, 0.1347, 0.5471], ["Si", 0.2717, 0.9185, 0.851], ["N", 0.1144, 0.0246, 0.6396], ["Si", 0.2447, 0.2077, 0.8584], ["Si", 0.507, 0.5476, 0.7687], ["O", 0.0296, 0.4343, 0.7076], ["Si", 0.2637, 0.6703, 0.8128], ["Si", 0.1475, 0.1315, 0.9344], ["O", 0.3594, 0.3057, 0.8427], ["La", 0.1523, 0.3456, 0.7797], ["N", 0.5707, 0.3965, 0.8744], ["Si", 0.0722, 0.8684, 0.643], ["Si", 0.3401, 0.418, 0.4839], ["N", 0.6432, 0.8899, 0.8053], ["Si", 0.4439, 0.4011, 0.5708], ["Si", 0.7787, 0.9357, 0.826], ["O", 0.5098, 0.5379, 0.7161], ["N", 0.7038, 0.2544, 0.4678], ["O", 0.5819, 0.1188, 0.7408], ["La", 0.1952, 0.6803, 0.5791], ["La", 0.5765, 0.1418, 0.5159], ["O", 0.3148, 0.6416, 0.8595], ["O", 0.3531, 0.0939, 0.537], ["O", 0.9384, 0.6574, 0.7292], ["O", 0.2686, 0.0657, 0.8361], ["O", 0.8802, 0.3657, 0.4376], ["O", 0.5509, 0.681, 0.6332], ["Si", 0.4731, 0.1811, 0.6397], ["La", 0.9168, 0.2107, 0.8544], ["O", 0.2387, 0.5306, 0.9571], ["O", 0.2795, 0.3001, 0.461], ["O", 0.276, 0.8287, 0.8086], ["La", 0.8156, 0.0984, 0.6478], ["N", 0.452, 0.2583, 0.5933], ["Si", 0.6413, 0.7942, 0.7642], ["O", 0.1707, 0.2474, 0.7016], ["O", 0.7529, 0.2254, 0.5711], ["O", 0.1254, 0.6176, 0.8085], ["O", 0.0841, 0.2206, 0.9688], ["O", 0.3314, 0.2121, 0.7581], ["N", 0.53, 0.4027, 0.7865], ["O", 0.6146, 0.1687, 0.6523], ["O", 0.8846, 0.3654, 0.9825], ["O", 0.3643, 0.8785, 0.4288], ["O", 0.3129, 0.4605, 0.5859], ["Si", 0.8268, 0.3297, 0.4877], ["Si", 0.6202, 0.6298, 0.9357], ["La", 0.8641, 0.4194, 0.5808], ["O", 0.7696, 0.024, 0.5277], ["Si", 0.5136, 0.3249, 0.8316], ["O", 0.9369, 0.4609, 0.7797], ["Si", 0.9185, 0.5027, 0.7328], ["O", 0.9519, 0.8436, 0.6756], ["La", 0.4666, 0.036, 0.7849], ["N", 0.0436, 0.7425, 0.9481], ["O", 0.3736, 0.3784, 0.9941], ["O", 0.8443, 0.0441, 0.7973], ["O", 0.5075, 0.0314, 0.4632], ["O", 0.0746, 0.4599, 0.5774], ["O", 0.8586, 0.091, 0.7145], ["La", 0.9191, 0.6071, 0.8321], ["O", 0.9163, 0.2313, 0.5126], ["O", 0.7041, 0.7047, 0.5638], ["Si", 0.1346, 0.6174, 0.4836], ["O", 0.0146, 0.9512, 0.4723], ["O", 0.1583, 0.8719, 0.8788], ["N", 0.9531, 0.0822, 0.5817], ["O", 0.984, 0.9111, 0.7511], ["O", 0.4392, 0.4791, 0.454], ["La", 0.3661, 0.715, 0.7066], ["O", 0.6883, 0.7074, 0.8994], ["Si", 0.1848, 0.3854, 0.598], ["N", 0.6287, 0.6466, 0.7802], ["Si", 0.3037, 0.1855, 0.711], ["O", 0.6018, 0.7108, 0.9778], ["N", 0.3702, 0.0641, 0.6249], ["O", 0.7564, 0.2583, 0.9052], ["Si", 0.262, 0.9858, 0.655], ["N", 0.2083, 0.727, 0.4589], ["O", 0.3008, 0.037, 0.702], ["La", 0.8644, 0.8154, 0.5235], ["O", 0.2022, 0.008, 0.9593], ["O", 0.7394, 0.5438, 0.6232], ["O", 0.8162, 0.4506, 0.5146], ["O", 0.5582, 0.1801, 0.8307], ["O", 0.827, 0.4491, 0.8672], ["O", 0.4238, 0.364, 0.5223], ["Si", 0.0634, 0.1482, 0.6101], ["N", 0.264, 0.1997, 0.9096], ["La", 0.5281, 0.7153, 0.8527], ["Si", 0.0816, 0.3355, 0.6736], ["O", 0.5503, 0.502, 0.5758], ["O", 0.0283, 0.7963, 0.6026], ["O", 0.62, 0.623, 0.4325], ["O", 0.0584, 0.6776, 0.5219], ["Si", 0.9158, 0.8085, 0.7233], ["O", 0.2799, 0.829, 0.5488], ["O", 0.7721, 0.0117, 0.8694], ["O", 0.478, 0.6129, 0.9201], ["O", 0.18, 0.4185, 0.6475], ["Si", 0.3303, 0.1526, 0.5812], ["N", 0.2236, 0.8297, 0.659], ["O", 0.5271, 0.8251, 0.7318], ["O", 0.1389, 0.1201, 0.4362], ["O", 0.0256, 0.1651, 0.77], ["N", 0.1148, 0.2781, 0.8426], ["O", 0.5147, 0.2409, 0.9548], ["Si", 0.7134, 0.401, 0.8972], ["O", 0.8723, 0.8207, 0.8359], ["O", 0.7864, 0.7761, 0.4628], ["N", 0.7003, 0.4928, 0.9438], ["O", 0.4066, 0.8975, 0.8725], ["O", 0.4089, 0.2487, 0.6807], ["O", 0.0392, 0.5313, 0.4578], ["La", 0.2415, 0.934, 0.4954], ["Si", 0.934, 0.0585, 0.7562], ["La", 0.6843, 0.6333, 0.6867], ["O", 0.3822, 0.861, 0.9843], ["La", 0.601, 0.1088, 0.906], ["O", 0.8809, 0.8788, 0.9872], ["Si", 0.6322, 0.6195, 0.5958], ["La", 0.9379, 0.8918, 0.9094], ["N", 0.1913, 0.2277, 0.5897]]}, "definitions": "The barrier for holes is the channel's valence edge less the insulator's, and that for electrons is the insulator's conduction edge less the channel's. By our own rule, the glass's valence edge passes over one filled level for every 20 anions, which in oxides usually puts it 0.2 to 0.7 eV under the highest, and with nitrogen can put it further. Its conduction edge passes over up to as many empty levels that are spread over fewer than ten atoms.", "run_times": ["r²SCAN and HSE06 on the channel's crystal in our DFT code (8 atoms): 26 s on 16 vCPUs (Intel Xeon).", "melt, quench and vibrations of the glass with PET-MAD, 6 runs (106 atoms): 914 to 2,128 s each on 4 vCPUs (AMD EPYC, Intel Xeon).", "r²SCAN relaxation of the glass in our DFT code, 6 runs (106 atoms): 327 to 614 s each on 16 vCPUs (AMD EPYC, Intel Xeon).", "levels of the glass in our DFT code, once with HSE06 and twice with dielectric-dependent PBE0, 6 runs (106 atoms): 244 to 851 s each on 16 vCPUs (AMD EPYC, Intel Xeon).", "melt and quench of the insulator on the channel with PET-MAD, 10 runs (221 atoms): 563 to 2,704 s each on 16 vCPUs (AMD EPYC, Intel Xeon).", "r²SCAN relaxation of the stack in our DFT code, 10 runs (221 atoms): 109 to 311 s each on 16 vCPUs (AMD EPYC, Intel Xeon)."]}